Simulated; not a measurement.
{"formula": "Y2RhIr3P4", "space_group": "P-4m2", "property": "Mössbauer parameters", "of": {"nucleus": "193Ir"}, "method": {"name": "r²SCAN", "program": "dft", "known_error": "These runs use's own PAW data, which differ from the ground state's."}, "notes": ["Spin–orbit coupling is left out, which can move the gradients at and beside Ir. In our tests it moved some heavy elements' by next to nothing, and Bi's in Bi₂Se₃ by over half."], "values": {"sites": {"Ir1": {"isomer_shift_mm_per_s": -0.87, "quadrupole_splitting_mm_per_s": -2.87, "Vzz_1e21_V_per_m2": -18.6, "asymmetry": 0, "Vzz_axis": "along c"}, "Ir2": {"isomer_shift_mm_per_s": 0.83, "quadrupole_splitting_mm_per_s": -0.63, "Vzz_1e21_V_per_m2": -3.99, "asymmetry": 0.35, "Vzz_axis": "along c (towards a neighbouring P)"}}, "mean_isomer_shift_mm_per_s": 0.26}, "structure": {"cell": {"a": 4.119, "c": 9.465}, "sites": [["Y", "2g", 0, 0.5, 0.2579], ["Rh", "1a", 0, 0, 0], ["Ir", "1b", 0.5, 0.5, 0], ["Ir", "2g", 0, 0.5, 0.614], ["P", "1c", 0.5, 0.5, 0.5], ["P", "1d", 0, 0, 0.5], ["P", "2g", 0, 0.5, 0.8602]], "relaxed_in": "r²SCAN", "starting_structure": "a calculated one from the Alexandria database"}, "ground_state": {"method": "r²SCAN", "program": "dft", "energy_above_hull_meV_per_atom": 44, "magnetic_order": "none"}, "notes_on_the_results": {"notes": ["The parameters are for atoms at rest. Velocities are for the γ ray of 73 keV. The splitting has the sign of eQVzz, for the ground level's tabulated quadrupole moment Q of +751 mb (Stone, IAEA, INDC(NDS)-0833, 2021). A site's number counts its element's sites in the structure's order.", "By Löwdin's projections in the DFT code, Ir1's d orbitals hold 8.07 electrons, and dxy + dx²−y² − (dxz + dyz)/2 − dz² is −0.13, with z along the axis of Vzz; Ir2's d orbitals hold 8.05 electrons, and dxy + dx²−y² − (dxz + dyz)/2 − dz² is −0.10, with z along the axis of Vzz. These counts move charge from anions to cations, so they compare only between sites with like neighbours, and to about 0.03 electron. A positive imbalance makes Vzz more positive, but uneven p orbitals, which aren't counted, often outweigh it.", "The isomer shift is against Ir metal, from the density at the nucleus by a straight line that is fitted to the measured shifts of 7 sites. So few sites make the known error itself unsure, and five of them are complex ions, which we calculated in salts of our own choice."]}, "run_times": {"this_property": ["r²SCAN single point with electric field gradients (10 atoms, 2,352 k-points): 2.1 min on 4 vCPUs (Intel Xeon).", "r²SCAN single point with electric field gradients on a coarser k-mesh as a check (10 atoms, 1,152 k-points): 25 s on 4 vCPUs (Intel Xeon).", "r²SCAN single point (10 atoms, 576 k-points): 36 s on 4 vCPUs (AMD EPYC).", "Together these used 13 vCPU-minutes."]}}